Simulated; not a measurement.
{"formula": "RbGdTeS", "space_group": "R3m", "property": "band gap", "method": {"name": "HSE06, without phonons or spin–orbit coupling, but for the values that name the coupling", "program": "dft", "known_error": "In our tests on 150 semiconductors to which it gave 1 to 4 eV, HSE06 missed the measured gap by 0.3 eV on average, and was up to about 1 eV too narrow in ionic ones."}, "notes": ["Whether the gap is direct is judged in the zone of the magnetic cell, which is 4 times as large as the crystal's primitive cell and folds its bands.", "That is with the moments along c, and is only an estimate, since a magnet's band edges may be other states in the two methods.", "The remaining notes are on the crystal's structure and ground state.", "r²SCAN+rVV10 can choose the wrong magnetic order, or give one to a crystal that really has none."], "values": {"band_gap_eV": 2.03, "gap_type": "direct", "least_direct_gap_eV": 2.03, "band_gap_with_spin_orbit_eV": 1.81}, "structure": {"cell": {"a": 4.287, "c": 24.212}, "sites": [["Rb", "3a", 0, 0, 0], ["Gd", "3a", 0, 0, 0.4847], ["Te", "3a", 0, 0, 0.2278], ["S", "3a", 0, 0, 0.7616]], "relaxed_in": "r²SCAN+rVV10", "starting_structure": "a calculated one from the Open Quantum Materials Database"}, "ground_state": {"method": "r²SCAN+rVV10", "program": "dft", "energy_above_hull_meV_per_atom": 34, "band_gap_eV": 1.64, "band_gap_with_spin_orbit_eV": 1.42, "magnetic_order": "antiferromagnetic"}, "notes_on_the_results": {"notes": ["The gap with spin–orbit coupling is HSE06's, less the 0.22 eV that the coupling takes from the gap in r²SCAN+rVV10 on this structure."]}, "run_times": {"this_property": ["HSE06 single point with band energies (16 atoms, 20 k-points, bands at 6 k-points, spin-polarised): 2.8 min on 16 vCPUs (Intel Xeon).", "PBEsol+U single point (16 atoms, 6 k-points, spin-polarised): 18 s on 4 vCPUs (Intel Xeon).", "HSE06 single point (16 atoms, 20 k-points, spin-polarised): 1.8 min on 16 vCPUs (Intel Xeon).", "Together these used 75 vCPU-minutes."]}}